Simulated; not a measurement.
{"formula": "SnS2", "space_group": "P6_3mc", "property": "point defect", "of": {"defect": "interstitial H"}, "method": {"name": "r²SCAN+rVV10 supercell at one k-point, searched from several starting structures in PBEsol, corrected for its size, and set against HSE06's band edges", "program": "VASP 6.6.1, with our DFT code for the band edges and the permittivity, and pydefect 0.10.1 for the correction", "known_error": "This sort of defect wasn't checked systematically, but donors' levels deeper than 0.1 eV were 0.4 eV from measured ones on average, and anion vacancies' 0.6 eV; formation energies were 0.5 eV off for Schottky and Frenkel pairs, nearly all in halides, and a like calculation of neutral oxygen vacancies was 0.8 eV off."}, "notes": ["Charges from +1 to −1 were calculated, in a supercell of 54 atoms whose images lie 11.0 Å apart. There, at one mean-value k-point, away from Γ, VASP relaxed 13 defect structures with PBEsol, and then, with r²SCAN+rVV10, the best at each charge that the defect held. A relaxation stops, often at its first step in the second functional, once it is predicted to gain under 4 meV more in the first or 8 meV in the second, and that gain is counted. One that runs out of steps may have up to 50 meV left. The size correction (after Kumagai and Oba) uses a static permittivity of 5.5 to 16.8 by axis.", "Only its likeliest places were calculated, so a lower one may have been missed. Only the nearest neighbours are listed, so longer bonds may be left out.", "The remaining notes are on the crystal's structure and ground state.", "The gap in r²SCAN+rVV10 is typically 20 to 30% too narrow, by our tests."], "caution": "Some of these results are doubtful; see the notes after them.", "values": {"host_band_gap_eV": 2.15, "stable_charges": [1, 0], "further_charges_may_be_stable": true, "transition_levels": [{"charges": "+1/0", "above_valence_band_eV": null, "below_conduction_band_eV": null}], "formation_energy_with_fermi_level_at_valence_band_top_eV": {"+1": -0.52, "0": null, "-1": 3.73}, "formation_energy_with_fermi_level_in_mid_gap_eV": 0.55, "growth_for_these_energies": {"favours_the_defect": "most", "chemical_potentials_from_elements_at_0_K_eV": {"H": -0.71}, "in_equilibrium_with": ["H₂ gas at 1000 K and 1 bar"]}, "unpaired_electrons": {"+1": 0, "0": 1}}, "structure": {"cell": {"a": 3.661, "c": 11.943}, "sites": [["Sn", "2b", "1/3", "2/3", 0], ["S", "2a", 0, 0, 0.1227], ["S", "2b", "1/3", "2/3", 0.3774]], "relaxed_in": "r²SCAN+rVV10", "starting_structure": "a calculated one from the Materials Project"}, "ground_state": {"method": "r²SCAN+rVV10", "program": "our DFT code", "energy_above_hull_meV_per_atom": 0, "magnetic_order": "none"}, "notes_on_the_results": {"notes": ["Aligned by the mean electrostatic potential, HSE06's valence-band top lies 0.39 eV below r²SCAN+rVV10's, and its conduction-band bottom 0.19 eV above r²SCAN+rVV10's, whose gap is 1.57 eV with the supercell's settings. These values leave out spin–orbit coupling, which hardly changes the ground state's gap. Unless it is said below, a deep level stays put while those edges move, so its depth changes by that edge's shift.", "It isn't known whether the defect can turn negative.", "At a charge of +1, it has 1 S at 1.38 Å. At a charge of 0 the defect has the localised electron. 30% of its orbital is on one Sn, with 38% in all on four S nearby. The Sn's 6 bonds to S, of 2.46 to 2.97 Å, change by between −0.05 and +0.11 Å. Farther out, one H at 4.31 Å moves most, by 0.29 Å.", "At a charge of −1 it or the atoms near it can rearrange, but the best such structure that was found misses being stable by 0.20 eV where it comes nearest: it has 1 S at 1.36 Å.", "The following capture's numbers are only for information, and aren't settled, since the energy of one of its two charges isn't. At a charge of 0 the defect can capture a hole from the valence-band top, which frees 1.91 eV. The atoms then move, by 2.4 amu^½ Å in mass-weighted distance, and give 0.47 eV to phonons, so the emission peaks at 1.43 eV. Of that relaxation, 0.18 eV is the correction for the cell's size, mostly for the ions' polarisation beyond it. The motion and its forces are only those within the cell. By the forces that set off that motion, the phonons' mean energy is 38 meV, and so the Huang–Rhys factor is 13. That makes the band 0.31 eV wide at half its height in the cold, and 0.40 eV at 300 K. The two states' parabolas cross 1.1 eV up, which is the classical barrier to capture without light. Any error in HSE06's gap passes into these energies.", "At a charge of 0 the electron is loosely trapped. In our tests such ones came out up to 1.1 eV deeper than in HSE06, so that charge's energy and levels aren't settled.", "These numbers aren't settled, and are only for information. With the Fermi level at the valence-band top, the formation energy came out at 1.38 eV at a charge of 0. A localised carrier's energy is from an orbital of the distorted cell without it, and moves with its band edge from r²SCAN to HSE06. Counted from the valence-band top, the runs put the level (+1/0) at 1.91 eV.", "H₂ is taken as no richer than at 1000 K and 1 bar, and all else is at 0 K. Steam and hydrogen's other gaseous compounds are counted only as solids at 0 K, so in a crystal that hydrogen reduces easily the true formation energy is higher. With the Fermi level less than 0.52 eV above the valence-band top its energy is below zero, so it would form until it had pushed the Fermi level back."]}, "run_times": {"this_property": ["Our DFT code, r²SCAN single point, 2 runs (6 atoms): 9 s (98 k-points) and 13 s (400 k-points) on 4 vCPUs (Intel Xeon).", "Our DFT code, r²SCAN single point with band energies, 4 runs (6 atoms): from 7 s (192 k-points, bands at 4 k-points) to 19 s (98 k-points, bands at 64 k-points) on 4 vCPUs, summing to 45 s.", "Our DFT code, HSE06 single point with band energies (6 atoms, 98 k-points, bands at 4 k-points): 38 s on 16 vCPUs (AMD EPYC).", "Our DFT code, r²SCAN DFPT Γ-point phonons, permittivity and Born charges with their ground state (6 atoms, 192 k-points, further k-points of its own for the field's response): 18 s on 16 vCPUs (AMD EPYC).", "pydefect, finite-size charge corrections, 20 runs: 2 to 4 s each on 4 vCPUs (AMD EPYC), summing to 55 s.", "Its runs, timed or not, include those on the perfect crystal, and any on an element, but not those behind its hull of competing phases."]}}